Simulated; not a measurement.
{"formula": "Ge4Se9", "space_group": "Pca2_1", "property": "point defect", "of": {"defect": "P on Se's site", "site": ["Se", "4a", 0.1774, 0.5366, 0.8083]}, "method": {"name": "DD-RSH-CAM supercell at one k-point, with the atoms relaxed from where r²SCAN+rVV10 left them after a search in PBEsol, and corrected for its size, with r²SCAN+rVV10's changes of energy in a larger supercell of 208 atoms", "program": "VASP 6.6.1, with our DFT code for the band gap and the permittivities, and pydefect 0.10.1 for the correction", "known_error": "Four deep acceptors' levels were 0.4 to 1.2 eV deeper than measured; those tests had no larger supercell and no relaxation in the hybrid."}, "notes": ["Only the nearest neighbours are listed, so longer bonds may be left out. An element's sites are numbered in the order in which the structure lists them.", "The remaining notes are on the crystal's structure and ground state.", "The gap in r²SCAN+rVV10 is typically 20 to 30% too narrow, by our tests."], "caution": "Some of these results are doubtful; see the notes after them.", "structure": {"cell": {"a": 17.842, "b": 7.03, "c": 12.094}, "sites": [["Ge", "4a", 0.0418, 0.1752, 0], ["Ge", "4a", 0.145, 0.6793, 0.498], ["Ge", "4a", 0.1691, 0.8101, 0.9217], ["Ge", "4a", 0.2261, 0.308, 0.934], ["Se", "4a", 0.0082, 0.329, 0.8312], ["Se", "4a", 0.0436, 0.8386, 0.9793], ["Se", "4a", 0.0525, 0.7569, 0.6317], ["Se", "4a", 0.1093, 0.8286, 0.3295], ["Se", "4a", 0.149, 0.2954, 0.0922], ["Se", "4a", 0.1466, 0.341, 0.4809], ["Se", "4a", 0.1774, 0.5366, 0.8083], ["Se", "4a", 0.2157, 0.0538, 0.8058], ["Se", "4a", 0.2432, 0.7878, 0.0811]], "relaxed_in": "r²SCAN+rVV10", "starting_structure": "a measured one from the Crystallography Open Database"}, "values": {"host_band_gap_eV": 3.02, "stable_charges": [1, -1], "further_charges_may_be_stable": true, "transition_levels": [{"charges": "+1/-1", "above_valence_band_eV": 1.24, "below_conduction_band_eV": 1.78}]}, "ground_state": {"method": "r²SCAN+rVV10", "program": "our DFT code", "energy_above_hull_meV_per_atom": 6, "magnetic_order": "none"}, "notes_on_the_results": {"notes": ["Charges from +1 to −1 were calculated, in a supercell of 104 atoms whose images lie 14.0 Å apart. There, at one mean-value k-point, away from Γ, VASP relaxed 49 defect structures with PBEsol, and then, with r²SCAN+rVV10, the best at each charge that the defect held. A relaxation stops, often at its first step in the second functional, once it is predicted to gain under 4 meV more in the first or 8 meV in the second, and that gain is counted. One that runs out of steps may have up to 50 meV left. The size correction (after Kumagai and Oba) uses a static permittivity taken as 5.4 to 10.0 by axis. In our DFT code's perturbation theory with r²SCAN a polar vibration is too near zero in frequency to fix the permittivity, and that vibration is taken as real and very soft. Each of three sites of Se had its own search through the charges. The numbers here are for the site Se7, on which the defect costs least in r²SCAN+rVV10, to within 0.05 eV, at a charge of 0. Of the nine sites that Se has, only three were calculated.", "VASP then relaxed the perfect cell and three of the defect's structures in DD-RSH-CAM, on the same lattice but without dispersion forces. The perfect cell's atoms moved by up to 0.13 Å, which gained 1.16 eV, and the defect's structures were given the same moves beforehand. The valence-band top is the perfect cell's highest level, moved by r²SCAN's step from its k-point to the true top. The gap of 3.02 eV is DD-RSH-CAM's by our DFT code on r²SCAN's structure, plus the 0.23 eV by which relaxing widened it at the cell's k-point. DD-RSH-CAM's share of exact exchange falls from 100% at short range to 16% at long range, which is the inverse of the crystal's electronic permittivity, and is half way between at 0.4 Å.", "With r²SCAN+rVV10, VASP also relaxed the states that are stable or nearly so in a larger supercell, of 208 atoms whose images lie 18.5 Å apart, and corrected them likewise. That changed their energies by +0.02 eV at +1, −0.03 eV at 0 and −0.01 eV at −1. DD-RSH-CAM wasn't run in that cell, and its energies at those charges are given the same changes.", "As the Fermi level rises through the gap, the defect's charge goes from +1 to −1. (+1/−1) lies 1.24 eV above the valence-band top and 1.78 eV below the conduction-band bottom. It takes more than one electron at once, but there the charge 0 lies 0.00 eV higher, so near that a negative U isn't shown.", "Counting from the valence-band top, the study from r²SCAN+rVV10's energies, in HSE06's gap of 2.3 eV, has (+1/0) at 0.79 eV; (0/−1) at 0.88 eV. That puts (+1/0) 1.49 eV and (0/−1) 1.39 eV below HSE06's conduction-band bottom.", "At a charge of −1, it has 1 Se at 2.29 Å and 2 Ge at 2.30 to 2.33 Å, where Se had 2 Ge at 2.34 Å, and lies 0.3 Å off the site, and one Se atom has moved 0.9 Å towards the defect's site. At a charge of +1, it has 1 Se at 2.24 Å and 2 Ge at 2.32 to 2.36 Å, where Se had 2 Ge at 2.34 Å, and lies 0.4 Å off the site, and 2 Se atoms have moved 0.9 Å off their sites.", "The defect's own relaxation in DD-RSH-CAM gained 0.19 eV at +1, 0.09 eV at 0 and 0.09 eV at −1.", "The following capture's numbers are only for information, and aren't settled, since one of its two states isn't counted as stable. At a charge of 0 the defect can capture an electron from the conduction-band bottom, which frees 1.78 eV. The atoms then move, by 9.0 amu^½ Å in mass-weighted distance, and give 0.66 eV to phonons, so the emission peaks at 1.12 eV. By the forces that set off that motion, the phonons' mean energy is 22 meV, and so the Huang–Rhys factor is 30. That makes the band 0.28 eV wide at half its height in the cold, and 0.45 eV at 300 K. The two states' parabolas cross 0.48 eV up, which is the classical barrier to capture without light. Any error in DD-RSH-CAM's gap passes into these energies. This capture is at the level (0/−1), 1.24 eV above the valence-band top and 1.78 eV below the conduction-band bottom. That isn't among the levels above, since the state at a charge of 0 misses being stable by 0.00 eV where it comes nearest. In that state, with one unpaired electron and 64% of the atoms' spin on one Se, it has 1 Se at 2.25 Å and 2 Ge at 2.32 to 2.36 Å, where Se had 2 Ge at 2.34 Å, and lies 0.4 Å off the site, and one Se atom has moved 0.9 Å towards the defect's site.", "At a charge of +1 at least one starting structure didn't settle, or rearranged the whole cell, and is left out.", "The levels on the other sites are only for information, and are from r²SCAN+rVV10's energies in the first supercell, counted from HSE06's valence-band top. On Se5 it costs 0.35 eV more in mid-gap, and has (+1/0) at 0.69 eV; (0/−1) at 1.25 eV. On Se6 it costs 0.45 eV more in mid-gap, and has (+1/0) at 0.61 eV; (0/−1) at 1.23 eV."]}, "run_times": {"this_property": ["Our DFT code, r²SCAN DFPT permittivity and Born charges with their ground state (52 atoms, 12 k-points, further k-points of its own for the field's response): 10 s on one H100 GPU.", "Our DFT code, RPA@r²SCAN dielectric matrix at one q-point with its ground state (52 atoms, 2 k-points, 6,328 empty bands, 100 eV screening cutoff): 70 min on 16 vCPUs (AMD EPYC).", "Our DFT code, DD-RSH-CAM single point (52 atoms, 4 k-points): 9.0 min on 32 vCPUs (AMD EPYC).", "Our DFT code, r²SCAN single point (52 atoms, 8 k-points): 72 s on 4 vCPUs (AMD EPYC).", "Our DFT code, r²SCAN single point (52 atoms, 36 k-points): 72 s on 16 vCPUs (AMD EPYC).", "Our DFT code, r²SCAN single point with band energies, 3 runs (52 atoms): from 37 s (8 k-points, bands at 4 k-points) to 88 s (8 k-points, bands at 27 k-points) on 16 vCPUs (AMD EPYC), summing to 2.9 min.", "Our DFT code, HSE06 single point (52 atoms, 4 k-points): 8.1 min on 32 vCPUs (AMD EPYC).", "Our DFT code, r²SCAN DFPT Γ-point phonons, permittivity and Born charges with their ground state (52 atoms, 12 k-points, further k-points of its own for the field's response): 16 min on 16 vCPUs (AMD EPYC).", "pydefect, finite-size charge corrections, 50 runs: 2 to 3 s each on 4 vCPUs, summing to 2.2 min.", "Its runs, timed or not, include those on the perfect crystal, and the semilocal search for the defect's structures."]}}